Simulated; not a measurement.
{"formula": "YSc2In3Se6", "space_group": "C2/m", "property": "orbital make-up of the electronic states", "method": {"name": "r²SCAN+rVV10, with Löwdin's projections of the states", "program": "our DFT code", "known_error": "In our tests on 61 crystals, our DFT code and VASP agreed within 0.05 eV on a centre and 1 point on a share nine times in ten, but another choice of orbitals often changes a share by 10 to 60% of itself, and typically moves a centre by 0.1 eV, or by 0.3 for an early metal's d and 0.7 for a metal's p."}, "notes": ["Our DFT code projects the states on free atoms' orbitals, made orthogonal by Löwdin's method, and our own script averages over energy, so counts and shares are approximate.", "A shell's centre is the mean energy of the middle 80% of its filled states, over all its element's atoms, and its marks are the means around their 10% and 90% points. Its count includes its share of the bonds, so a formally empty shell has one too.", "Energies are from the valence-band top, and states are counted down to −17 eV. A shell may have gaps between its marks, so its centre is a mean and needn't be a level. Weight in a distant band can pull a mark far out, and the centre too.", "The shares of the highest filled and the lowest empty state are means over any states that are degenerate with them. Those within 0.3 eV can differ, since a flatter band nearby can outweigh that state.", "The rest of the states lies in shells that aren't named, such as most elements' outer s, or in no orbital, as between the atoms. Most metals' empty p shells aren't projected on, so their neighbours' counts and shares take in part of that weight.", "The d shells of Y and Sc are wide enough to take in part of the neighbours' states, so their weight in the filled states can be too high.", "These states are calculated without spin–orbit coupling, which would split In 5p and Se 4p."], "caution": "The crystal's structure or ground state is in some doubt; see the notes after the results.", "structure": {"cell": {"a": 6.879, "b": 11.895, "c": 7.959, "beta": 106.67}, "sites": [["Y", "2a", 0, 0, 0], ["Sc", "4g", 0, 0.3332, 0], ["In", "2d", 0, 0.5, 0.5], ["In", "4h", 0, 0.1625, 0.5], ["Se", "4i", 0.2799, 0, 0.7994], ["Se", "8j", 0.2414, 0.1733, 0.2053]], "relaxed_in": "r²SCAN+rVV10", "starting_structure": "a calculated one from the Alexandria database"}, "values": {"filled_shells": {"Y 4d": {"electrons_per_atom": 1.8, "centre_eV": null, "lower_mark_eV": null, "upper_mark_eV": -2.0}, "Sc 3d": {"electrons_per_atom": 1.6, "centre_eV": null, "lower_mark_eV": null, "upper_mark_eV": -1.8}, "In 5s": {"electrons_per_atom": 1.8, "centre_eV": -4.07, "lower_mark_eV": -6.5, "upper_mark_eV": -1.5}, "In 5p": {"electrons_per_atom": 1.0, "centre_eV": null, "lower_mark_eV": null, "upper_mark_eV": -3.1}, "Se 4p": {"electrons_per_atom": 4.7, "centre_eV": -3.62, "lower_mark_eV": -5.5, "upper_mark_eV": -2.1}}, "shares_within_0.3_eV_of_the_valence_band_top_percent": {"Se 4p": 65, "In 5s": 28, "Sc 3d": 3, "In 5p": 1, "the rest": 3}, "shares_within_0.3_eV_of_the_conduction_band_bottom_percent": {"Sc 3d": 51, "In 5p": 18, "Y 4d": 14, "Se 4p": 8, "In 5s": 1, "the rest": 9}, "shares_of_the_highest_filled_state_percent": {"Se 4p": 68, "In 5s": 29, "In 5p": 1, "the rest": 2}, "shares_of_the_lowest_empty_state_percent": {"Sc 3d": 66, "Y 4d": 20, "Se 4p": 4, "In 5p": 4, "the rest": 6}}, "ground_state": {"method": "r²SCAN+rVV10", "program": "our DFT code", "energy_above_hull_meV_per_atom": 40, "magnetic_order": "none"}, "notes_on_the_results": {"notes": ["Part of Y 4d lies far down, among the s bands, which pull its lower mark down to −12.6 eV, and can pull its centre too, which comes out at −4.53 eV, so neither is given as a value.", "Part of Sc 3d lies far down, among the s bands, which pull its lower mark down to −9.3 eV, and can pull its centre too, which comes out at −3.53 eV, so neither is given as a value.", "Part of In 5p lies far down, among the s bands, which pull its lower mark down to −13.7 eV, and can pull its centre too, which comes out at −5.89 eV, so neither is given as a value.", "The remaining notes are on the crystal's structure and ground state.", "In r²SCAN+rVV10, a gap as narrow as this crystal's is often half the real one, or less."]}, "run_times": {"this_property": ["Our DFT code, r²SCAN+rVV10 single point with density of states (12 atoms, 100 k-points, 800-point k-mesh for the density of states): 50 s on 16 vCPUs (AMD EPYC)."]}}